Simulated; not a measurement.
{"formula": "Li2TlBr3", "space_group": "P-4m2", "property": "refractive index and optical absorption", "method": {"name": "r²SCAN with spin–orbit coupling, by independent particles, with the shift that would give HSE06's gap without the coupling, and without excitons, local fields or phonons", "program": "dft", "known_error": "In our tests it missed 15 measured gaps of compounds of Tl, Pb or Bi by 0.4 eV on average, mostly too low, and eight refractive indices were 4% too high."}, "notes": ["Each transition is smeared by 0.1 eV, which limits how well an onset is placed.", "In our tests on five halides of Tl or Pb, HSE06's gap with the coupling was 0.4 to 1.0 eV narrower than the measured one.", "The remaining notes are on the crystal's structure and ground state.", "Without spin–orbit coupling, the gap in r²SCAN+rVV10 of a halide of Tl or Pb is typically about 10% too narrow.", "With spin–orbit coupling a gap in r²SCAN+rVV10 is usually too narrow, so it needn't be nearer the real one than the gap without."], "structure": {"cell": {"a": 4.006, "c": 9.94}, "sites": [["Li", "2g", 0, 0.5, 0.3503], ["Tl", "1a", 0, 0, 0], ["Br", "1d", 0, 0, 0.5], ["Br", "2f", 0.5, 0.5, 0.1949]], "relaxed_in": "r²SCAN+rVV10", "starting_structure": "a calculated one, made by putting other elements into a structure from the Materials Project or the Crystallography Open Database and relaxing it with the learned potential PET-OMat"}, "values": {"refractive_index_at_long_wavelengths": 1.94, "electronic_permittivity": 3.78, "refractive_index_at_589_nm": 2.01, "refractive_index_at_589_nm_by_polarisation": {"across c": 2.02, "along c": 2.0}, "birefringence_at_long_wavelengths": 0.016, "birefringence_at_589_nm": 0.02, "abbe_number": 20, "onset_of_direct_absorption_at_1_per_μm_eV": 4.28, "onset_above_band_gap_eV": 0.55, "onset_of_direct_absorption_at_10_per_μm_eV": 4.53, "direct_absorption_at_589_nm_per_μm": 0, "efficiency_of_an_ideal_solar_cell_0.5_μm_thick_by_direct_absorption_percent": 0.0}, "ground_state": {"method": "r²SCAN+rVV10", "program": "dft", "energy_above_hull_meV_per_atom": 24, "magnetic_order": "none"}, "notes_on_the_results": {"notes": ["Every transition is moved up by 0.44 eV, which without the coupling would make the least direct gap 4.51 eV, as in HSE06. The coupling narrows r²SCAN's least direct gap by 0.28 eV, to 3.79 eV, which the shift makes 4.23 eV. It narrows r²SCAN's band gap by 0.49 eV, and the same change turns the 4.22 eV in HSE06 into 3.73 eV.", "The polarisations' onsets lie close together: their spread, from where one reaches 1 per μm to where all do, is 0.05 eV.", "Up to 11 eV, the mean ε₂, smoothed by 0.1 eV, has peaks of 4.9 at 5.0 eV, 4.9 at 6.7 eV and 4.6 at 10.6 eV.", "Without the coupling, by the same functional and shift, absorption would reach 1 per μm at 4.56 eV, which is 0.34 eV above its band gap of 4.22 eV; the spread between polarisations would be 0.10 eV; the index at 589 nm would be 1.98; the Abbe number would be 22.4; a film's efficiency would be 0.0%."]}, "run_times": {"this_property": ["r²SCAN single point, 2 runs (6 atoms): 7 s (256 k-points) and 8 s (64 k-points) on 4 vCPUs (Intel Xeon).", "r²SCAN single point with band energies, 3 runs (6 atoms, 64 k-points): from 5 s (bands at 15 k-points) to 18 s (bands at 56 k-points) on 4 vCPUs (Intel Xeon), summing to 30 s.", "HSE06 single point with band energies (6 atoms, 36 k-points, bands at 5 k-points): 8 s on 16 vCPUs (Intel Xeon).", "r²SCAN+SOC single point with band energies (6 atoms, 64 k-points, with a search for the band edges over many further k-points): 6 s on 16 vCPUs (Intel Xeon).", "r²SCAN+SOC single point with independent-particle optics (6 atoms, 128 k-points, 16,000-point k-mesh for the optics, 100 bands): 5.6 min on 16 vCPUs (Intel Xeon).", "r²SCAN single point with independent-particle optics (6 atoms, 128 k-points, 16,000-point k-mesh for the optics, 50 bands): 63 s on 16 vCPUs (Intel Xeon).", "r²SCAN single point with independent-particle optics (6 atoms, 100 k-points, 50-point k-mesh for the optics, 50 bands, k·p interpolation between the k-points): 24 s on 4 vCPUs (Intel Xeon).", "Together these used 1.9 vCPU-hours."]}}